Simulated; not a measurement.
{"formula": "Pd3CuAu", "space_group": "C2/c", "property": "Mössbauer parameters", "of": {"nucleus": "197Au"}, "method": {"name": "r²SCAN", "program": "dft", "known_error": "Those of linear gold(I) were 11 to 38% too small, and those of square-planar gold(III) up to 1.9 mm/s off, most of all where the measured one is near zero."}, "notes": ["Spin–orbit coupling is left out, which can move the gradients at and beside Au. In our tests it moved some heavy elements' by next to nothing, and Bi's in Bi₂Se₃ by over half."], "structure": {"cell": {"a": 4.798, "b": 13.747, "c": 4.804, "beta": 110.57}, "sites": [["Pd", "4e", 0, 0.0495, 0.25], ["Pd", "4e", 0, 0.2495, 0.25], ["Pd", "4e", 0, 0.4481, 0.25], ["Cu", "4e", 0, 0.8519, 0.25], ["Au", "4e", 0, 0.652, 0.25]], "relaxed_in": "r²SCAN", "starting_structure": "a calculated one from the Alexandria database"}, "values": {"sites": {"Au": {"isomer_shift_mm_per_s": null, "quadrupole_splitting_mm_per_s": -0.57, "Vzz_1e21_V_per_m2": -5.25, "asymmetry": 0.34, "Vzz_axis": "at 90° to its shortest bond (to Cu)"}}}, "ground_state": {"method": "r²SCAN", "program": "dft", "energy_above_hull_meV_per_atom": 13, "magnetic_order": "none"}, "notes_on_the_results": {"notes": ["The parameters are for atoms at rest. Velocities are for the γ ray of 77.3 keV. The splitting has the sign of eQVzz, for the ground level's tabulated quadrupole moment Q of +547 mb (Stone, IAEA, INDC(NDS)-0833, 2021).", "At Au the isomer shift comes out as +1.42 mm/s.", "By Löwdin's projections in the DFT code, Au's d orbitals hold 9.72 electrons, and dxy + dx²−y² − (dxz + dyz)/2 − dz² is +0.01, with z along the axis of Vzz. These counts move charge from anions to cations, so they compare only between sites with like neighbours, and to about 0.03 electron. A positive imbalance makes Vzz more positive, but uneven p orbitals, which aren't counted, often outweigh it.", "The isomer shift is against a source in Pt, from the density at the nucleus by a straight line that is fitted to the measured shifts of 12 sites. It misses those by nearly a fifth of their range, so the shift isn't given as a value."]}, "run_times": {"this_property": ["r²SCAN single point with electric field gradients (10 atoms, 2,700 k-points): 60 s on 16 vCPUs (Intel Xeon).", "r²SCAN single point with electric field gradients on a coarser k-mesh as a check (10 atoms, 1,512 k-points): 70 s on 16 vCPUs (Intel Xeon).", "r²SCAN single point (10 atoms, 675 k-points): 27 s on 16 vCPUs (AMD EPYC).", "Together these used 42 vCPU-minutes."]}}